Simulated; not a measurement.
{"material": "amorphous Si₇₇Zr₁₅B₈ oxynitride with 55% N", "family": "silicate glasses and oxynitrides", "design": {"base": "Si", "second": "B", "second_percent": 8, "third": "Zr", "third_percent": 15, "fourth": null, "fourth_percent": 0, "nitrogen": 55}, "nominal_atomic_percent": {"B": 3.15, "N": 33.32, "O": 27.26, "Si": 30.35, "Zr": 5.91}, "method": "One cell of this glass, which learned potentials quenched from the melt and DFT then relaxed. One cell's values scatter about the glass's. Springs kept the hot anions from pairing. So fast a quench leaves more disorder than a real glass has, and the composition may really crystallise or unmix. VASP then calculated the cells in r²SCAN+rVV10 at one k-point, without spin. A cell counts as relaxed if no force is over 0.15 eV/Å. A learned potential proposes how the ions follow a strain or a field, and directions in which it slides are pinned. That can leave one cell's modulus a fifth too high. The moduli are Voigt's averages, an upper bound. Neighbours are counted within 1.32 times the cation's usual distance to its three nearest anions, and their means are over the cations. The mean bond length averages each kind of bond's median. The formation energy is from the elements' crystals and molecules, whose runs had their own cutoff and k-meshes, with no correction. The electrons' responses are plain r²SCAN's. The spectrum is of independent electrons on a finer mesh, with the empty bands raised by HSE06's shift. Tauc's line is fitted where α is 30,000 to 200,000 per cm, and no gap is given where it ends well below the cells' lowest transitions. The index is at 633 nm, from ε∞ in a finite field, with that spectrum's dispersion.", "check_against_measurements": {"summary": "Against measurements on dense films and bulk glasses of oxides and oxynitrides, this method's mean error, and its root-mean-square error in a change, were: density 1% low and 5% (45 cases); Young's modulus 18% low and 21% (29 cases); index 1% high and 3% (34 cases); dielectric constant κ 3% low and 37% (76 cases); Tauc gap 13% low and 23% (31 cases, and 1 with no value). Over amorphous materials of all sorts, they were 1% high and 2% for 50 bond lengths, and 1% high and 13% for 53 coordination numbers. No formation energy or thermal conductivity was compared.", "properties": {"density": {"bar": "met", "least_change_taken_as_resolved": "12%"}, "Young's modulus": {"bar": "missed, with an error in a change of 21% (23% among films), against a bar of 11% and 64% for predicting no change", "least_change_taken_as_resolved": "26%"}, "refractive index": {"bar": "missed, with an error in a change of 4.1% among films, against a bar of 3.5% and 19% for predicting no change", "least_change_taken_as_resolved": "7%"}, "dielectric constant κ": {"bar": "missed, with an error in a change of 37% (45% among films), against a bar of 15% and 90% for predicting no change", "least_change_taken_as_resolved": "45%"}, "Tauc gap": {"bar": "missed, with an error in a change of 23%, against a bar of 9% and 39% for predicting no change", "least_change_taken_as_resolved": "26%"}, "mean bond length": {"bar": "missed, with an error in a change of 2.7% among films, against a bar of 2% and 22% for predicting no change", "least_change_taken_as_resolved": "4%"}, "mean coordination number": {"bar": "missed, with an error in a change of 13% (15% among films), against a bar of 10% and 69% for predicting no change", "least_change_taken_as_resolved": "17%"}}}, "caution": "Some of these results are doubtful; see the notes after them.", "atoms_in_the_cell": {"B": 3, "N": 33, "O": 27, "Si": 30, "Zr": 6}, "density_g_per_cm3": 2.966, "mean_coordination": 4.103, "mean_bond_length_angstrom": 1.764, "formation_energy_ev_per_atom": -1.867, "failures": ["It gave no elastic constants. They came out unstable, which this method's noise can cause."], "structure_from_the_learned_potential": {"cubic_cell_side_angstrom": 10.928, "positions_angstrom": {"B": [[7.827, 4.929, 8.56], [6.647, 3.707, 2.548], [8.229, 0.956, 10.905]], "N": [[0.505, 2.869, 7.505], [1.183, 0.794, 8.637], [9.735, 9.738, 8.858], [3.752, 7.579, 9.914], [7.072, 5.104, 2.387], [3.252, 5.822, 8.173], [0.66, 1.503, 1.687], [3.656, 0.83, 0.81], [7.417, 9.166, 8.01], [3.874, 4.414, 4.11], [8.701, 5.08, 9.654], [8.676, 6.425, 1.13], [3.5, 1.603, 3.14], [4.652, 8.061, 7.361], [7.681, 10.45, 10.859], [7.017, 7.411, 5.913], [10.545, 2.933, 10.15], [1.969, 10.181, 2.67], [5.441, 2.956, 2.225], [2.145, 9.549, 0.07], [3.876, 10.396, 9.059], [9.558, 0.839, 3.7], [9.982, 4.909, 6.284], [8.083, 3.533, 7.97], [8.847, 10.441, 6.062], [7.932, 1.987, 9.894], [9.755, 6.094, 3.457], [9.163, 1.409, 0.978], [5.759, 6.645, 0.342], [10.086, 4.134, 1.686], [7.57, 4.868, 5.521], [2.387, 2.866, 9.797], [5.049, 9.425, 0.429]], "O": [[2.945, 6.72, 5.462], [1.615, 5.673, 3.467], [7.063, 1.064, 7.324], [6.972, 8.396, 1.898], [8.229, 7.811, 10.022], [1.836, 5.331, 0.129], [10.762, 6.977, 10.398], [6.818, 5.718, 8.105], [5.416, 2.48, 8.686], [4.338, 4.421, 10.541], [9.758, 7.963, 6.656], [7.769, 2.964, 3.049], [1.974, 8.546, 8.293], [0.95, 8.005, 2.195], [3.475, 7.743, 1.708], [0.635, 5.414, 8.211], [8.908, 2.498, 5.507], [7.009, 1.023, 4.671], [2.853, 1.546, 6.807], [1.721, 4.502, 5.818], [10.779, 9.439, 4.418], [10.262, 9.931, 1.885], [6.137, 0.215, 2.072], [2.79, 3.577, 1.62], [5.008, 5.501, 6.38], [0.469, 0.59, 5.818], [6.038, 9.973, 5.947]], "Si": [[6.249, 8.617, 6.838], [10.106, 0.599, 2.106], [3.725, 10.352, 10.784], [9.012, 3.343, 9.554], [3.845, 3.333, 2.926], [7.222, 0.137, 6.007], [0.888, 2.469, 9.148], [6.539, 5.869, 6.292], [6.971, 2.158, 8.461], [2.315, 0.906, 2.082], [8.261, 1.894, 4.132], [6.538, 9.822, 1.152], [0.549, 4.477, 6.901], [2.849, 4.005, 0.068], [10.133, 10.835, 5.04], [7.007, 6.704, 1.456], [9.041, 9.248, 7.306], [8.674, 3.886, 6.27], [9.188, 6.595, 10.487], [4.571, 7.799, 0.454], [3.84, 6.564, 6.788], [8.824, 5.171, 2.33], [3.656, 8.735, 8.605], [8.18, 9.368, 9.564], [2.3, 8.85, 1.608], [1.232, 1.414, 6.96], [0.453, 9.398, 2.943], [2.627, 5.271, 4.685], [4.888, 1.306, 2.072], [10.444, 2.671, 0.94]], "Zr": [[3.62, 1.537, 8.632], [0.444, 5.866, 2.049], [4.959, 5.83, 9.373], [9.072, 6.541, 5.337], [0.819, 9.873, 9.343], [1.707, 6.521, 9.368]]}}, "structure_relaxed_by_dft": {"cubic_cell_side_angstrom": 10.905, "positions_angstrom": {"B": [[7.904, 4.991, 8.532], [6.654, 3.698, 2.513], [8.174, 0.994, 10.892]], "N": [[0.481, 2.793, 7.491], [1.173, 0.725, 8.657], [9.626, 9.779, 8.826], [3.74, 7.557, 9.857], [7.085, 5.095, 2.328], [3.168, 5.892, 8.117], [0.658, 1.471, 1.695], [3.638, 0.8, 0.829], [7.329, 9.157, 7.976], [3.977, 4.382, 4.142], [8.79, 5.14, 9.607], [8.703, 6.433, 1.083], [3.491, 1.607, 3.137], [4.589, 8.099, 7.297], [7.605, 10.479, 10.829], [6.949, 7.434, 5.852], [10.526, 2.903, 10.145], [1.959, 10.112, 2.67], [5.45, 2.935, 2.203], [2.147, 9.486, 0.074], [3.905, 10.389, 9.046], [9.525, 0.8, 3.691], [10.031, 4.922, 6.259], [8.108, 3.567, 7.956], [8.767, 10.388, 6.022], [7.892, 2.052, 9.899], [9.763, 6.088, 3.431], [9.134, 1.388, 0.982], [5.782, 6.609, 0.243], [10.075, 4.109, 1.693], [7.593, 4.893, 5.527], [2.371, 2.821, 9.804], [5.027, 9.378, 0.433]], "O": [[3.01, 6.689, 5.387], [1.629, 5.519, 3.557], [7.077, 1.084, 7.344], [6.956, 8.353, 1.871], [8.137, 7.857, 10.025], [1.744, 5.313, 0.142], [10.717, 7.239, 10.199], [6.902, 5.788, 8.087], [5.398, 2.556, 8.624], [4.259, 4.467, 10.462], [9.709, 7.941, 6.689], [7.78, 2.97, 3.035], [1.93, 8.581, 8.281], [0.964, 7.918, 2.198], [3.48, 7.654, 1.679], [0.64, 5.275, 8.303], [8.945, 2.516, 5.484], [6.985, 1.099, 4.686], [2.819, 1.464, 6.794], [1.823, 4.455, 5.912], [10.702, 9.344, 4.387], [10.252, 9.874, 1.855], [6.102, 0.185, 2.105], [2.797, 3.639, 1.644], [5.032, 5.491, 6.562], [0.44, 0.472, 5.837], [5.963, 10.024, 5.929]], "Si": [[6.18, 8.639, 6.777], [10.077, 0.565, 2.095], [3.712, 10.312, 10.762], [9.019, 3.385, 9.55], [3.871, 3.326, 2.928], [7.175, 0.18, 6.001], [0.874, 2.407, 9.143], [6.557, 5.889, 6.307], [6.961, 2.213, 8.448], [2.31, 0.874, 2.097], [8.267, 1.908, 4.124], [6.502, 9.792, 1.153], [0.582, 4.418, 6.928], [2.804, 4.001, 0.067], [10.074, 10.751, 5.022], [7.013, 6.68, 1.381], [8.961, 9.233, 7.298], [8.713, 3.904, 6.255], [9.188, 6.694, 10.421], [4.578, 7.743, 0.415], [3.827, 6.596, 6.759], [8.835, 5.182, 2.29], [3.615, 8.742, 8.578], [8.077, 9.403, 9.525], [2.322, 8.784, 1.61], [1.195, 1.318, 6.977], [0.448, 9.316, 2.927], [2.699, 5.181, 4.736], [4.875, 1.291, 2.076], [10.422, 2.645, 0.95]], "Zr": [[3.618, 1.531, 8.598], [0.526, 5.764, 2.111], [4.933, 5.804, 9.245], [9.083, 6.554, 5.305], [0.716, 9.781, 9.401], [1.665, 6.529, 9.36]]}}, "notes_on_the_results": {"known_limit": "Over the 6 cells of amorphous Si₇₇Zr₁₅B₈ oxynitride with 55% N, 2 of the 18 B atoms have only two neighbours. The learned potential's fast quench often leaves such atoms, so boron's coordination here, and the properties that depend on it, needn't be a real glass's."}, "run_times": ["melt and quench on the learned potential PET-MAD-S 1.6 (with VASP's single points, to correct its pressure), 6 runs (99 atoms): 5,395 to 7,620 s each on 4 vCPUs (AMD EPYC).", "r²SCAN+rVV10 relaxation in VASP, 6 runs (99 atoms): 202 to 501 s each on 16 vCPUs (AMD EPYC).", "r²SCAN response to a field in VASP, 4 runs (99 atoms): 1,159 to 1,798 s each on 16 vCPUs (AMD EPYC).", "r²SCAN+rVV10 force constants in VASP, 4 runs (99 atoms): 342 to 737 s each on 16 vCPUs (AMD EPYC, Intel Xeon).", "r²SCAN+rVV10 elastic constants in VASP, 5 runs (99 atoms): 531 to 1,674 s each on 16 vCPUs (AMD EPYC).", "HSE06 levels in VASP, 4 runs (99 atoms): 86 to 184 s each on 16 vCPUs (AMD EPYC).", "r²SCAN optical spectrum in VASP, 4 runs (99 atoms): 532 to 585 s each on 16 vCPUs (AMD EPYC).", "r²SCAN+rVV10 elastic constants in VASP, with no result: 894 s on 16 vCPUs (AMD EPYC)."]}